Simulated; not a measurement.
{"formula": "Ba2PbIrO6", "space_group": "C2/m", "property": "orbital make-up of the electronic states", "method": {"name": "r²SCAN, with Löwdin's projections of the states", "program": "our DFT code", "known_error": "In our tests on 61 crystals, our DFT code and VASP agreed within 0.05 eV on a centre and 1 point on a share nine times in ten, but another choice of orbitals often changes a share by 10 to 60% of itself, and typically moves a centre by 0.1 eV, or by 0.3 for an early metal's d and 0.7 for a metal's p."}, "notes": ["Our DFT code projects the states on free atoms' orbitals, made orthogonal by Löwdin's method, and our own script averages over energy, so counts and shares are approximate.", "A shell's centre is the mean energy of the middle 80% of its filled states, over all its element's atoms, and its marks are the means around their 10% and 90% points. Its count includes its share of the bonds, so a formally empty shell has one too.", "What a shell has below the lowest energy that is counted, as in the 2s bands of N, O and F, is left out, so its count can be short.", "Energies are from the valence-band top, and states are counted down to −12 eV, or −17 for Ba 5p and Pb 6s. A shell may have gaps between its marks, so its centre is a mean and needn't be a level. Weight in a distant band can pull a mark far out, and the centre too.", "The shares of the highest filled and the lowest empty state are means over any states that are degenerate with them. Those within 0.3 eV can differ, since a flatter band nearby can outweigh that state.", "The rest of the states lies in shells that aren't named, such as most elements' outer s, or in no orbital, as between the atoms. Most metals' empty p shells aren't projected on, so their neighbours' counts and shares take in part of that weight.", "The empty d shell of Ba is projected on for the shares, and not for the counts.", "The d shell of Ba is wide enough to take in part of the neighbours' states, so its weight in the filled states can be too high.", "These states are calculated without spin–orbit coupling, which would split Ba 5p, Ir 5d and Pb 6p, and could mix or swap the make-up of the band edges.", "The remaining notes are on the crystal's structure and ground state.", "The ground state's two gaps alone don't show whether spin–orbit coupling has inverted the bands.", "With spin–orbit coupling a gap in r²SCAN is usually too narrow, unless the bands are inverted, so it needn't be nearer the real one than the gap without.", "The magnetic orders were compared without spin–orbit coupling, which is strong on Ir, and can change which is lowest.", "r²SCAN can choose the wrong magnetic order, or give one to a crystal that really has none."], "caution": "The crystal's structure or ground state is in some doubt; see the notes after the results.", "structure": {"cell": {"a": 10.423, "b": 6.004, "c": 6.185, "beta": 124.68}, "sites": [["Ba", "4i", 0.2459, 0, 0.7393], ["Pb", "2a", 0, 0, 0], ["Ir", "2d", 0, 0.5, 0.5], ["O", "4i", 0.2816, 0, 0.2068], ["O", "8j", 0.0432, 0.2726, 0.327]], "relaxed_in": "r²SCAN", "starting_structure": "a calculated one, made by putting other elements into a structure from the Materials Project or the Crystallography Open Database and relaxing it with the learned potential PET-OMat"}, "values": {"filled_shells": {"Ba 5p": {"electrons_per_atom": 5.9, "centre_eV": -11.81, "lower_mark_eV": -12.0, "upper_mark_eV": -11.1}, "Pb 6s": {"electrons_per_atom": 1.8, "centre_eV": -5.99, "lower_mark_eV": -8.5, "upper_mark_eV": -0.6}, "Pb 6p": {"electrons_per_atom": 1.0, "centre_eV": -4.32, "lower_mark_eV": -7.7, "upper_mark_eV": -1.7}, "Ir 5d": {"electrons_per_atom": 6.1, "centre_eV": -5.14, "lower_mark_eV": -6.7, "upper_mark_eV": -0.7}, "O 2p": {"electrons_per_atom": 5.0, "centre_eV": -2.99, "lower_mark_eV": -6.2, "upper_mark_eV": -1.1}}, "shares_within_0.3_eV_of_the_valence_band_top_percent": {"O 2p": 64, "Pb 6s": 20, "Ir 5d": 10, "Ba 5d": 2, "the rest": 4}, "shares_within_0.3_eV_of_the_conduction_band_bottom_percent": {"Ir 5d": 49, "O 2p": 39, "Ba 5d": 5, "Pb 6p": 2, "Pb 6s": 1, "the rest": 4}, "shares_of_the_highest_filled_state_percent": {"O 2p": 68, "Pb 6s": 28, "Ba 5d": 1, "the rest": 3}, "shares_of_the_lowest_empty_state_percent": {"Ir 5d": 52, "O 2p": 33, "Pb 6p": 6, "Ba 5d": 5, "the rest": 5}}, "ground_state": {"method": "r²SCAN", "program": "our DFT code", "energy_above_hull_meV_per_atom": 32, "magnetic_order": "antiferromagnetic"}, "notes_on_the_results": {"notes": ["The highest energy at which Ba 5p holds most of the states is −11.63 eV, and the next band begins 2.85 eV above that.", "The remaining notes are on the crystal's structure and ground state.", "Without a U, the gap in r²SCAN of a compound with moments on an open d shell can be several times too narrow."]}, "run_times": {"this_property": ["Our DFT code, r²SCAN single point with density of states, 2 runs (20 atoms, 100 k-points, 567-point k-mesh for the density of states, spin-polarised): 49 s to 2.0 min each on 16 vCPUs.", "Of these, the runs added for the analysis of the shells (methods run: r²SCAN) used 13 vCPU-minutes.", "Of these, the runs added for the analysis of the band edges (methods run: r²SCAN) used 32 vCPU-minutes.", "A calculation may also rest on runs that weren't added for it."]}}